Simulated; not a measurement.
{"formula": "Pt9In2Sn", "space_group": "P4/mmm", "property": "Mössbauer parameters", "of": {"nucleus": "119Sn"}, "method": {"name": "r²SCAN", "program": "dft", "known_error": "In our tests its isomer shifts missed 27 measured ones by 0.12 mm/s on average, and its splittings were typically a quarter off, and too large for tin(II)."}, "notes": ["The parameters are for atoms at rest. Velocities are for the γ ray of 23.87 keV. The splitting has the sign of eQVzz, for the excited level's tabulated quadrupole moment Q of −132 mb (Stone, IAEA, INDC(NDS)-0833, 2021).", "The isomer shift is against CaSnO₃ or SnO₂, from the density at the nucleus by a straight line that is fitted to the measured shifts of 27 sites. How well it ranks similar crystals hasn't been tested.", "Spin–orbit coupling is left out, which can move the gradients at and beside Pt, In and Sn. In our tests it moved some heavy elements' by next to nothing, and Bi's in Bi₂Se₃ by over half."], "caution": "Some of these results are doubtful; see the notes after them.", "structure": {"cell": {"a": 4.016, "c": 12.052}, "sites": [["Pt", "1a", 0, 0, 0], ["Pt", "2e", 0, 0.5, 0.5], ["Pt", "2g", 0, 0, 0.3329], ["Pt", "4i", 0, 0.5, 0.1666], ["In", "2h", 0.5, 0.5, 0.3349], ["Sn", "1c", 0.5, 0.5, 0]], "relaxed_in": "r²SCAN", "starting_structure": "a calculated one from the Alexandria database"}, "values": {"sites": {"Sn": {"isomer_shift_mm_per_s": 1.46, "quadrupole_splitting_mm_per_s": -0.01}}}, "ground_state": {"method": "r²SCAN", "program": "dft", "energy_above_hull_meV_per_atom": 2, "magnetic_order": "none"}, "notes_on_the_results": {"notes": ["At Sn, a coarser mesh of k-points changes the quadrupole splitting by 0.01 mm/s.", "So its gradient, in 10²¹ V/m², isn't given as a value: Vzz = +0.121 along c and η = 0.", "By Löwdin's projections, Sn's valence shell holds 1.45 s and 2.56 p electrons, of which the p orbital along the axis of Vzz holds 0.85 electrons, and the two across it 0.86 each on average. These counts move charge from anions to cations, so they compare only between sites with like neighbours, and to about 0.03 electron. In our tests an imbalance of under 0.2 electron followed the gradient poorly. In a few test crystals an s electron was worth about +3.6 mm/s of shift, and a p electron −0.4.", "The remaining notes are on the crystal's structure and ground state.", "Spin–orbit coupling takes the ground state's density of states at the Fermi level from 0.65 to 0.47 per eV per atom. So large a change may come from a sharp peak, and is then unreliable."]}, "run_times": {"this_property": ["r²SCAN single point with electric field gradients (12 atoms, 968 k-points): 12 s on 16 vCPUs (AMD EPYC).", "r²SCAN single point with electric field gradients (12 atoms, 432 k-points): 23 s on 4 vCPUs (AMD EPYC).", "r²SCAN single point (12 atoms, 432 k-points): 34 s on 4 vCPUs (AMD EPYC).", "Together these used 7.0 vCPU-minutes."]}}